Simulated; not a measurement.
{"formula": "MgMnSiO4", "space_group": "Pnma", "property": "dielectric response", "method": {"name": "r²SCAN+U (U = 1.7 eV on Mn) finite displacements for the vibrations and the Born charges, by forces and Berry phases, and HSE06 perturbation theory for the electronic permittivity, at 0 K, in its magnetic order", "program": "dft", "known_error": "In our tests of this method on magnetic insulators in which HSE06 gave a value, most of them with a U, the electronic permittivity was typically 5% from the measured one (12 crystals, whose mean errors reached 10%), and the static one typically 7% (15, many measured at room temperature, whose mean errors reached 21%)."}, "notes": ["Perturbation theory here doesn't take r²SCAN with spin, so the electronic permittivity is HSE06's, on the same structure.", "The indices and the reflectance, at normal incidence, hold well below the gap and above the vibrations, and the polarisability is by Clausius and Mossotti's relation. A single permittivity is a mean over directions, and the single index and the reflectance follow from the mean electronic permittivity. The principal indices are listed lowest first, and the birefringence is their spread.", "Tensors have x along a and y in the plane of a and b, and a Born tensor is that of the atom at its site's listed position, with a row for each direction of the field. An element's sites are numbered in the structure's order.", "The listed frequencies are harmonic, at Γ and transverse, with each degenerate set given once. Stability away from Γ wasn't calculated.", "The remaining notes are on the crystal's structure and ground state.", "In our tests on oxides of divalent Mn or Ni, the gap in r²SCAN with a U was mostly too narrow, by up to 1.8 eV.", "r²SCAN+U can choose the wrong magnetic order, or give one to a crystal that really has none."], "structure": {"cell": {"a": 10.541, "b": 6.136, "c": 4.787}, "sites": [["Mg", "4a", 0, 0, 0], ["Mn", "4c", 0.221, 0.25, 0.4852], ["Si", "4c", 0.4108, 0.25, 0.9212], ["O", "4c", 0.0515, 0.25, 0.7338], ["O", "4c", 0.4159, 0.25, 0.2585], ["O", "8d", 0.1567, 0.537, 0.2766]], "relaxed_in": "r²SCAN+U (U = 1.7 eV on Mn)", "starting_structure": "a calculated one from the Materials Project"}, "values": {"static_permittivity": 8.12, "electronic_permittivity": 2.95, "ionic_permittivity": 5.17, "refractive_index": 1.72, "principal_refractive_indices": [1.715, 1.718, 1.722], "birefringence": 0.006, "reflectance_below_the_gap": 0.07, "electronic_polarisability_Å3_per_formula_unit": 7.28, "static_permittivity_tensor": [[9.03, 0, 0], [0, 7.83, 0], [0, 0, 7.5]], "electronic_permittivity_tensor": [[2.95, 0, 0], [0, 2.96, 0], [0, 0, 2.94]], "born_charges_e": [{"site": "Mg", "mean": 2.04, "tensor": [[1.86, -0.28, 0.07], [-0.23, 2.03, -0.12], [0.04, -0.08, 2.24]]}, {"site": "Mn", "mean": 2.38, "tensor": [[2.57, 0, 0.05], [0, 2.46, 0], [0.06, 0, 2.1]]}, {"site": "Si", "mean": 2.96, "tensor": [[2.82, 0, -0.02], [0, 2.97, 0], [0.08, 0, 3.09]]}, {"site": "O1", "mean": -1.84, "tensor": [[-2.28, 0, -0.05], [0, -1.54, 0], [0, 0, -1.7]]}, {"site": "O2", "mean": -1.83, "tensor": [[-1.58, 0, 0.06], [0, -1.49, 0], [0.07, 0, -2.43]]}, {"site": "O3", "mean": -1.85, "tensor": [[-1.69, 0.27, 0.14], [0.26, -2.21, 0.05], [0.14, 0.08, -1.65]]}], "infrared_active_frequencies_cm-1": [117, 167, 172, 182, 188, 208, 214, 246, 258, 286, 290, 300, 343, 363, 372, 373, 374, 408, 439, 444, 456, 488, 493, 504, 507, 511, 585, 594, 822, 826, 861, 865, 946, 968, 975], "permittivity_that_each_adds": [0.13, 0.19, 0.02, 0.23, 0.03, 0.17, 0.33, 1.32, 0.16, 0.04, 0.06, 0.03, 0.14, 0.02, 0.01, 0.54, 0.06, 0.43, 0.14, 0.04, 0.02, 0.14, 0.06, 0.15, 0.07, 0.01, 0.07, 0.0, 0.05, 0.0, 0.15, 0.22, 0.03, 0.13, 0.0], "other_optical_frequencies_cm-1": [77, 127, 130, 151, 152, 164, 178, 203, 206, 220, 248, 250, 259, 263, 277, 284, 286, 289, 298, 303, 314, 327, 338, 347, 398, 398, 403, 410, 416, 454, 508, 515, 545, 570, 573, 590, 604, 812, 823, 844, 848, 872, 888, 897, 960, 968], "highest_polar_longitudinal_frequency_cm-1": 1055}, "ground_state": {"method": "r²SCAN+U", "program": "dft", "energy_above_hull_meV_per_atom": 0, "magnetic_order": "antiferromagnetic"}, "notes_on_the_results": {"notes": ["Of the 5.17 that the ions add to the mean permittivity, 1.32 comes from the vibration at 246 cm⁻¹ (kinetic energy 56% Mn and 35% O), 0.54 from that at 373 cm⁻¹ (52% Mg and 44% O) and 0.43 from that at 408 cm⁻¹ (63% Mg and 35% O). The lowest vibration that adds 0.1 or more is at 117 cm⁻¹ (45% O, 27% Mg and 21% Si), and adds 0.13. The polar vibrations' mean frequency, weighted by what each adds and taken over inverse squares, is 265 cm⁻¹.", "The lowest optical vibration's kinetic energy is 38% O, 21% Mn, 21% Mg and 19% Si, and the highest one's 54% O and 46% Si.", "The structure's symmetry forbids piezoelectricity.", "For comparison, the crystal was relaxed again and calculated wholly in PBEsol, with a U of 3.9 eV on Mn. Its volume there is 0.3% larger. Its gap on the k-mesh is then 3.20 eV. That gives a mean electronic permittivity of 3.23 and a static one of 8.59, with the lowest vibration at 74 cm⁻¹. That relaxation, and any run in PBEsol with phonons or Berry phases, count in this record's times, but not in its values."]}, "run_times": {"this_property": ["r²SCAN+U finite-difference Γ-point phonons with their ground state (28 atoms, 36 k-points, spin-polarised): 6.0 min on 16 vCPUs (AMD EPYC).", "r²SCAN+U single point with Berry-phase polarisation, 26 runs (28 atoms, 60 k-points, spin-polarised): 12 to 41 s each on 16 vCPUs, summing to 10 min.", "HSE06 single point (28 atoms, 8 k-points, spin-polarised): 32 s on 16 vCPUs (AMD EPYC).", "HSE06 DFPT permittivity and Born charges with their ground state (28 atoms, 8 k-points, further k-points of its own for the field's response, spin-polarised): 13 min on 16 vCPUs (Intel Xeon).", "PBEsol+U single point (28 atoms, 36 k-points, spin-polarised): 28 s on 4 vCPUs (AMD EPYC).", "PBEsol+U single point (28 atoms, 120 k-points, spin-polarised): 25 s on 16 vCPUs (Intel Xeon).", "PBEsol+U relaxation (28 atoms, 36 k-points, spin-polarised, 5 steps): 16 s on 16 vCPUs (AMD EPYC).", "PBEsol+U single point with band energies, 2 runs (28 atoms, 120 k-points, spin-polarised): 27 s (bands at 15 k-points) and 36 s (bands at 67 k-points) on 16 vCPUs (AMD EPYC).", "PBEsol+U DFPT Γ-point phonons, permittivity and Born charges with their ground state (28 atoms, 36 k-points, further k-points of its own for the field's response, spin-polarised): 2.8 min on 16 vCPUs (AMD EPYC).", "Together these used 9.1 vCPU-hours."]}}